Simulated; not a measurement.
{"fragment": "Ti(HBr)(NH)Br3", "formula": "TiH2NBr4", "face": "TiN(100)", "about": "Part of a network of reactions for the thermal atomic layer deposition of TiN on itself. The slab was cut from the crystal at rev-vdW-DF2's lattice (a = 4.230 Å), and is 6.4 Å thick, with its lowest 50% of atoms held and N and Ti outermost. In rev-vdW-DF2 it had the lowest surface energy of 6 endings with the film's own formula, of 6 low-index faces that aren't polar, each in its smallest cell. In rev-vdW-DF2's tests of this slab with Cl, CO and an adatom, a finer k-mesh than the energies' moved an energy of adsorption by up to 0.03 eV (1.4%), a wider cell (where the site was the same) by 0.010 eV (0.5%), and more held layers by 0.12 eV (6.2%), where the percentages are of those energies' mean size. Its low work function can bring the program's warning of density in the vacuum, but 7.5 Å more vacuum moved the energies of NH₃, NH₂ and Br by under 0.001 eV (0.1% of their binding). Vibrations are taken on a rigid slab, so by the reduced mass the stretch of a bond to one of its N, other than H's, can be a quarter or more too low.", "method": "Plane-wave PAW DFT. rev-vdW-DF2 made the structures and vibrations, from starts that learned potentials proposed, and r²SCAN+rVV10, optB88-vdW and RPBE are single points on those structures. optB88-vdW is close kin to rev-vdW-DF2, so their agreement shows little, and RPBE has no dispersion, so it binds large fragments too weakly. A star marks what is adsorbed. Each fragment is alone in its cell on a clean face, where a film that grows is crowded and rough. Energies are electronic, with no zero-point energy unless they say so. The slab is Ti48N48, with its lowest 48 atoms held, in a cell of 1.07 nm² by 25 Å, with a dipole correction. Its k-mesh is 2×2 shifted for structures and 3×3 for energies, which are extrapolated from a Gaussian smearing of 0.2 eV. Each energy had a search for lower electronic states. rev-vdW-DF2's also tested for a magnet, and the other methods have spin only where it found one. Free molecules and solids were relaxed in rev-vdW-DF2 too, in cells and meshes of their own, and each method has one cutoff for them and the slab. Atoms count as bonded within 1.22 times the sum of their covalent radii plus 0.1 Å, and hollows of different stacking aren't told apart. Wavenumbers are with the slab held still, so by the reduced mass the stretch of a bond to one of its atoms is too low, by up to about half where that atom is much the lighter.", "search": "The learned potential PET-MAD relaxed 112 starts, which were made by docking it at random sites. It then tried 96 changes to the lowest. Another learned potential relaxed 144 more starts. DFT relaxed 2 of the proposed structures.", "known_errors": ["Against 9 binding energies of H, O and small molecules on Ru, Rh and Ir, derived from measurements, the mean absolute error was 0.33 eV (29% of the mean size) in rev-vdW-DF2, 0.49 (43%) in r²SCAN+rVV10, 0.33 (29%) in optB88-vdW and 0.29 (25%) in RPBE. In rev-vdW-DF2, all of them were too strong. RPBE's error is mostly that of NH₃ and two alkanes, which it binds too weakly or not at all. In rev-vdW-DF2, 7 differences between them of over 0.2 eV (0.61 on average) were 25% off, and 100% had the right sign. So rev-vdW-DF2 missed our pass mark (0.2 eV and 25%, with differences under 50% off and 85% right in sign). Trends between faces are barely tested. No measured case had a halogen, a precursor or a large ligand, or was on Mo or a compound.", "In all 26 whole reactions that were checked against tabulated enthalpies (of metal halides, carbonyls and RuO₄), all four methods put the way from the gaseous precursor to the film too far uphill, by a mean 1.6 to 1.9 eV a molecule (47% to 57% of the mean size). Their spread doesn't show this error, and how it's shared among the steps is unknown.", "A random 75 early fragments were searched again, about three times as hard and from another seed. In rev-vdW-DF2 that found a state over 0.1 eV lower (3% of a mean formation energy) in 6 of them, by at most 0.8 eV. The larger ones among them had had about 50 to 65 starts on PET-MAD, where later ones have 112."], "first_starts_that_became_something_else_on_PET-MAD": {"Ti(NH)Br4* + H*": 40, "Ti(NH)Br3* + Br* + H*": 14, "Ti(NH)Br3* + HBr*": 13, "Ti(NH2)Br3* + Br*": 7, "others": 10}, "formation_energy_eV": {"reaction": "Ti(solid) + 4 HBr(g) + NH3(g) → Ti(HBr)(NH)Br3* + 2.5 H2(g)", "rev-vdW-DF2": -7.74, "r²SCAN+rVV10": -8.6, "optB88-vdW": -8.25, "RPBE": -5.55, "range": "3.05 eV, 40% of their mean size (0.86 eV without RPBE)", "signs": "agree"}, "in_rev-vdW-DF2": {"bonded": "Ti to 1 N and 4 Ti; Br to 1 Ti (×3); N to 1 Ti", "bonds_to_the_slab_Å": {"Ti1–N(s)": [2.0], "Ti1–Ti(s)": [2.84, 3.09, 3.1, 3.19], "Br4–Ti(s)": [2.65], "Br5–Ti(s)": [2.66], "Br6–Ti(s)": [2.67], "N7–Ti(s)": [1.99]}, "own_bonds_Å": {"Ti1–Br2": 3.02, "Br2–H3": 1.44, "Ti1–Br4": 2.68, "Ti1–Br5": 2.59, "Ti1–Br6": 2.59, "Ti1–N7": 1.84, "N7–H8": 1.02}, "bader_charge_e": -1.02, "bader_charges_e": {"Ti1": 1.73, "Br2": -0.11, "H3": 0.14, "Br4": -0.65, "Br5": -0.61, "Br6": -0.62, "N7": -1.25, "H8": 0.36}, "work_function_eV": {"clean": 3.17, "with_it": 3.95}, "d_band_centre_of_the_bonded_atoms_when_clean_eV": 0.79, "largest_move_of_a_slab_atom_Å": 0.26, "wavenumbers_cm-1": "34 38 49 57 63 78 100 108 122 124 131 146 155 198 212 238 302 306 451 477 625 684 2478 3401", "poses_and_their_eV_above_it_on_the_structures_mesh": [["Ti to 1 N and 4 Ti; Br to 1 Ti (×3); N to 1 Ti", 0.0], ["Br to 1 Ti (×4)", 1.59]], "structure_Å": "Ti1 0.00 0.00 2.13; Br2 0.28 0.18 5.14; H3 0.54 -1.22 5.36; Br4 -2.58 -0.52 2.64; Br5 -0.64 2.46 2.61; Br6 0.36 -2.52 2.62; N7 1.81 0.36 2.08; H8 2.55 0.50 2.78; Ti(s) -2.33 -0.47 0.00; Ti(s) -0.62 2.12 -0.03; Ti(s) 1.94 0.38 0.10; Ti(s) 0.24 -2.20 -0.03; N(s) -0.18 -0.04 0.14"}, "run_times": ["a search for a fragment's poses with the learned potential PET-MAD (104 atoms): 1,154 s on 16 vCPUs (Intel Xeon).", "relaxations with a learned potential, and not DFT (104 atoms): 55 s on one shared H100.", "rev-vdW-DF2 relaxation of a slab, 3 runs (96 to 104 atoms): 72 to 472 s each on 16 vCPUs (AMD EPYC, Intel Xeon).", "rev-vdW-DF2 single point on a slab, with a search for lower electronic states, 3 runs (96 to 104 atoms): 53 to 1,273 s each on 16 vCPUs (AMD EPYC, Intel Xeon).", "r²SCAN+rVV10 single point on a slab, with a search for lower electronic states, 2 runs (96 to 104 atoms): 141 to 240 s each on 16 vCPUs (AMD EPYC).", "optB88-vdW single point on a slab, with a search for lower electronic states, 2 runs (96 to 104 atoms): 53 to 120 s each on 16 vCPUs (AMD EPYC, Intel Xeon).", "RPBE single point on a slab, with a search for lower electronic states, 2 runs (96 to 104 atoms): 50 to 125 s each on 16 vCPUs (AMD EPYC, Intel Xeon).", "rev-vdW-DF2 force constants of an adsorbate by finite differences in the DFT code, 2 runs (104 atoms): 275 to 431 s each on 16 vCPUs (AMD EPYC)."]}